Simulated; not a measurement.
{"formula": "LiTl(CO3)2", "space_group": "R-3", "property": "refractive index and optical absorption", "method": {"name": "r²SCAN by independent particles, moved to HSE06's gap, without excitons, local fields, phonons or spin–orbit coupling", "program": "dft", "known_error": "In our tests on 54 crystals with direct gaps over 1.2 eV, it missed the refractive index measured below the gap by 3% on average, while Abbe numbers were about a quarter too high, and absorption near the edge was often only half the measured."}, "notes": ["Local fields, which are strong in a molecule or a molecular ion, would lower the index most along its bonds, and can halve the birefringence, though they hardly changed a carbonate's. If p, d or f levels of Tl form a band edge, spin–orbit coupling mixes them, which can brighten a weak or forbidden transition, though not one that parity forbids.", "The onsets share the error of HSE06's gap. In our tests on 150 semiconductors to which it gave 1 to 4 eV, HSE06 missed the measured gap by 0.3 eV on average, and was up to about 1 eV too narrow in ionic ones.", "Coordinates of k are in the reciprocal axes of the conventional cell.", "The remaining notes are on the crystal's structure and ground state.", "The gap in r²SCAN is typically 20 to 30% too narrow, by our tests."], "structure": {"cell": {"a": 4.809, "c": 15.509}, "sites": [["Li", "3a", 0, 0, 0], ["Tl", "3b", 0, 0, 0.5], ["C", "6c", 0, 0, 0.2509], ["O", "18f", 0.0243, 0.2786, 0.7489]], "relaxed_in": "r²SCAN", "starting_structure": "a calculated one from the Alexandria database"}, "values": {"refractive_index_at_long_wavelengths": 1.88, "electronic_permittivity": 3.53, "refractive_index_at_589_nm": 1.93, "refractive_index_at_589_nm_by_polarisation": {"across c": 2.02, "along c": 1.73}, "birefringence_at_long_wavelengths": 0.267, "birefringence_at_589_nm": 0.295, "abbe_number": 23, "onset_of_direct_absorption_at_1_per_μm_eV": 4.37, "onset_above_band_gap_eV": 0.92, "onset_of_direct_absorption_at_10_per_μm_eV": 4.43, "direct_absorption_at_589_nm_per_μm": 0, "efficiency_of_an_ideal_solar_cell_0.5_μm_thick_by_direct_absorption_percent": 0.0}, "ground_state": {"method": "r²SCAN", "program": "dft", "energy_above_hull_meV_per_atom": 0, "magnetic_order": "none"}, "notes_on_the_results": {"notes": ["Every transition is moved up by 1.12 eV, which makes the least direct gap 4.37 eV, as in HSE06. The band gap in HSE06 is 3.44 eV, and without phonons nothing is absorbed between the two.", "The transition across r²SCAN's least direct gap, at a point near k = (0.36, −0.09, 0.11), is weak: its Kane energy 2|p|²/m is 0.02 eV, as a mean over polarisations (0.00 across c and 0.06 along c). The first transition at that point whose mean Kane energy is 1 eV or more lies 2.64 eV higher. But absorption is strong just above that gap, so the transition across the least direct gap doesn't describe the edge.", "Up to 11 eV, the mean ε₂, smoothed by 0.1 eV, has peaks of 5.1 at 5.0 eV, 3.0 at 7.1 eV and 4.6 at 9.0 eV."]}, "run_times": {"this_property": ["HSE06 single point with band energies (10 atoms, 98 k-points, bands at 4 k-points): 16 s on 16 vCPUs (AMD EPYC).", "r²SCAN single point with independent-particle optics (10 atoms, 196 k-points, 56 bands, k·p interpolation between the k-points): 12 s on 4 vCPUs (Intel Xeon).", "r²SCAN single point with independent-particle optics (10 atoms, 196 k-points, 1 k-point for the optics, 15 empty bands): 5 s on 4 vCPUs (AMD EPYC).", "Together these used 5.4 vCPU-minutes."]}}